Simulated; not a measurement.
{"formula": "Ta3C", "space_group": "Pmmn", "property": "electric field gradients and quadrupole couplings", "method": {"name": "r²SCAN", "program": "dft", "known_error": "In our tests on 74 crystals, 83 quadrupole couplings of various elements lay typically 10% from the measured ones, and within 25% four times in five, though small ones can be far off."}, "notes": ["The gradients are for atoms at rest. Vzz is the tensor's principal value of largest size. A coupling is the size of eQVzz/h, for the isotope's tabulated quadrupole moment Q (Stone, IAEA, INDC(NDS)-0833, 2021). A site's number counts its element's sites in the structure's order.", "Spin–orbit coupling is left out, which can move the gradients at and beside Ta. In our tests it moved some heavy elements' by next to nothing, and Bi's in Bi₂Se₃ by over half."], "caution": "Some of these results are doubtful; see the notes after them.", "values": {"sites": {"Ta1": {"Vzz_1e21_V_per_m2": -5.64, "asymmetry": 0.18, "Vzz_axis": "along a (towards a neighbouring C)", "isotope": "181Ta", "quadrupole_coupling_size_MHz": 433, "highest_NQR_line_MHz": 92.4}, "Ta2": {"Vzz_1e21_V_per_m2": 19.4, "asymmetry": 0.6, "Vzz_axis": "along a", "isotope": "181Ta", "quadrupole_coupling_size_MHz": 1491, "highest_NQR_line_MHz": 307}, "C": {"Vzz_1e21_V_per_m2": 1.64, "asymmetry": 0.58}}}, "structure": {"origin_choice": 2, "cell": {"a": 4.627, "b": 8.641, "c": 3.019}, "sites": [["Ta", "2a", 0.25, 0.25, 0.0619], ["Ta", "4e", 0.25, 0.5776, 0.3841], ["C", "2b", 0.25, 0.75, 0.8815]], "relaxed_in": "r²SCAN", "starting_structure": "a calculated one from the Open Quantum Materials Database"}, "ground_state": {"method": "r²SCAN", "program": "dft", "energy_above_hull_meV_per_atom": 104, "magnetic_order": "none"}, "notes_on_the_results": {"notes": ["By Löwdin's projections, Ta1's d orbitals hold 3.90 electrons, and dxy + dx²−y² − (dxz + dyz)/2 − dz² is +0.11, with z along the axis of Vzz; Ta2's d orbitals hold 4.00 electrons, and dxy + dx²−y² − (dxz + dyz)/2 − dz² is −0.15, with z along the axis of Vzz. These counts move charge from anions to cations, so they compare only between sites with like neighbours, and to about 0.03 electron. A positive imbalance makes Vzz more positive, but uneven p orbitals, which aren't counted, often outweigh it.", "At C, a coarser mesh of k-points may change the gradient by up to a quarter, or by 0.04 × 10²¹ V/m² where it is small."]}, "run_times": {"this_property": ["r²SCAN single point with electric field gradients, 2 runs (8 atoms): 10 s (1,500 k-points) and 17 s (3,276 k-points) on 16 vCPUs (AMD EPYC).", "r²SCAN single point (8 atoms, 720 k-points): 20 s on 4 vCPUs (AMD EPYC).", "Together these used 8.5 vCPU-minutes."]}}